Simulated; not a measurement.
{"formula": "NaSr3NbO6", "space_group": "R-3c", "property": "elastic stiffness", "method": {"name": "r²SCAN, from the stresses under strains of about 1% with the atoms relaxed, at 0 K", "program": "dft", "known_error": "In our tests of r²SCAN on semiconductors and insulators without moments, the bulk modulus was typically 6% from the measured one (167 crystals), and the shear modulus 4%, mostly too high (57)."}, "notes": ["The constants are the independent ones, in Voigt's notation, with x along a and y in the plane of a and b.", "The first three moduli are a polycrystal's, as Hill's means of Reuss's and Voigt's bounds, and they give the sound speeds and the Debye temperature. The hydrostatic bulk modulus is a single crystal's, in the limit of zero pressure. The minimum conductivity is Cahill's estimate of what vibrations alone would carry in the same solid fully disordered, at high temperature, and isn't the crystal's.", "An elastically stable crystal can still have unstable vibrations.", "The remaining notes are on the crystal's structure and ground state.", "In a wide-gap oxide of Ti, V, Nb, Ta, Mo or W, the gap in r²SCAN is typically 0 to 15% below the measured edge of absorption, by our tests."], "values": {"bulk_modulus_GPa": 101, "shear_modulus_GPa": 57.0, "young_modulus_GPa": 144, "poisson_ratio": 0.26, "elastically_stable": true, "elastic_constants_GPa": {"C11": 176, "C12": 75.9, "C13": 52.9, "C33": 195, "C44": 57.8, "C14": 0.2}, "density_g_per_cm3": 4.93, "hydrostatic_bulk_modulus_GPa": 101, "bulk_modulus_bounds_GPa": [101, 101], "shear_modulus_bounds_GPa": [56.6, 57.5], "universal_anisotropy_index": 0.08, "bulk_over_shear_modulus": 1.77, "young_moduli_along_x_y_z_GPa": [138, 138, 173], "linear_compressibilities_along_x_y_z_per_TPa": [3.26, 3.26, 3.36], "longitudinal_sound_speed_km_per_s": 6.0, "transverse_sound_speed_km_per_s": 3.4, "mean_sound_speed_km_per_s": 3.78, "debye_temperature_K": 461, "minimum_lattice_thermal_conductivity_W_per_m_K": 1.2}, "structure": {"cell": {"a": 9.781, "c": 11.579}, "sites": [["Na", "6a", 0, 0, 0.25], ["Sr", "18e", 0.3522, 0, 0.25], ["Nb", "6b", 0, 0, 0], ["O", "36f", 0.0256, 0.1792, 0.4004]], "relaxed_in": "r²SCAN", "starting_structure": "a calculated one from the Materials Project"}, "ground_state": {"method": "r²SCAN", "program": "dft", "energy_above_hull_meV_per_atom": 0, "magnetic_order": "none"}, "run_times": {"this_property": ["r²SCAN relaxation in a fixed cell for the elastic constants, 5 runs (22 atoms, 54 k-points): from 10 s (1 step) to 23 s (4 steps) on 16 vCPUs (AMD EPYC), summing to 84 s."]}}